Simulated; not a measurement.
{"formula": "Ca2ScHfP4", "space_group": "P2/m", "property": "plasma frequency and Fermi velocity", "method": {"name": "r²SCAN", "program": "The DFT code and BoltzTraP2 26.3.1", "known_error": "In our tests on 28 metals, its plasma frequencies missed the measured ones by 13% in the median and were mostly too high, most of all in the magnets Fe and FeSn, at 1.7 and 2.6 times the measured."}, "notes": ["BoltzTraP2 interpolated the bands from 360 irreducible k-points. The sums over the Fermi surface are at 300 K, without spin–orbit coupling. The plasma frequency is Drude's, unscreened. All electrons are taken to have one mean free path λ, which isn't calculated. Correlations that make electrons heavier are left out."], "structure": {"cell": {"a": 6.685, "b": 3.854, "c": 6.953, "beta": 108.61}, "sites": [["Ca", "1a", 0, 0, 0], ["Ca", "1e", 0.5, 0.5, 0], ["Sc", "1f", 0, 0.5, 0.5], ["Hf", "1g", 0.5, 0, 0.5], ["P", "2m", 0.2445, 0, 0.7212], ["P", "2n", 0.2633, 0.5, 0.2791]], "relaxed_in": "r²SCAN", "starting_structure": "a calculated one from the Alexandria database"}, "values": {"plasma_frequency_eV": 3.08, "rms_fermi_velocity_1e5_m_per_s": 5.18, "resistivity_times_mean_free_path_1e-16_ohm_m2": 28.5, "lowest_plasma_frequency_eV": 2.34, "highest_plasma_frequency_eV": 3.43, "resistivity_times_mean_free_path_along_best_axis_1e-16_ohm_m2": 23.5, "resistivity_times_mean_free_path_along_worst_axis_1e-16_ohm_m2": 49.7}, "ground_state": {"method": "r²SCAN", "program": "dft", "energy_above_hull_meV_per_atom": 67, "magnetic_order": "none"}, "notes_on_the_results": {"notes": ["The plasma frequency is 3.43 eV along a, 3.35 along b and 2.34 normal to the ab plane, with a root mean square of 3.08. On their own k-mesh, these sums have 0.29 states per eV and atom at the Fermi level.", "The resistivity times λ is 23.5 × 10⁻¹⁶ Ω m² along a, 23.5 along b and 49.7 normal to the ab plane, with a harmonic mean of 28.5."]}, "run_times": {"this_property": ["r²SCAN single point with band energies, 3 runs (8 atoms, 250 k-points): from 9 s (bands at 126 k-points) to 13 s (bands at 320 k-points) on 16 vCPUs (AMD EPYC), summing to 35 s.", "BoltzTraP2, band interpolation and Boltzmann transport, 2 runs (8 atoms, 5 bands): 3 s (126 irreducible k-points) and 5 s (360 irreducible k-points) on 4 vCPUs (AMD EPYC).", "Together these used 9.9 vCPU-minutes."]}}